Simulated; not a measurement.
{"formula": "YCo6Sn6", "space_group": "P6/mmm", "property": "orbital make-up of the electronic states", "method": {"name": "r²SCAN, with Löwdin's projections of the states", "program": "our DFT code", "known_error": "In our tests on 61 crystals, our DFT code and VASP agreed within 0.05 eV on a centre and 1 point on a share nine times in ten, but another choice of orbitals often changes a share by 10 to 60% of itself, and typically moves a centre by 0.1 eV, or by 0.3 for an early metal's d and 0.7 for a metal's p."}, "notes": ["Our DFT code projects the states on free atoms' orbitals, made orthogonal by Löwdin's method, and our own script averages over energy, so counts and shares are approximate.", "A shell's centre is the mean energy of the middle 80% of its filled states, over all its element's atoms, and its marks are the means around their 10% and 90% points. Its count includes its share of the bonds, so a formally empty shell has one too.", "Energies are from the Fermi level, and states are counted down to −12 eV, or −17 for Y 4d, Sn 5s and Sn 5p. A shell may have gaps between its marks, so its centre is a mean and needn't be a level. Weight in a distant band can pull a mark far out, and the centre too.", "Densities of states are of both spins, and are converged to about 5%, except beside narrow peaks and in dips. Those at the Fermi level are averaged over about 0.1 eV, so beside a steep edge they take in its tail.", "The rest of the states lies in shells that aren't named, such as most elements' outer s, or in no orbital, as between the atoms. Most metals' empty p shells aren't projected on, so their neighbours' counts and shares take in part of that weight.", "The d shell of Y is wide enough to take in part of the neighbours' states, so its weight in the filled states and at the Fermi level can be too high.", "These states are calculated without spin–orbit coupling, which would split Sn 5p.", "The remaining notes are on the crystal's structure and ground state.", "r²SCAN puts the magnetic metals Cr, Fe and Co too low in energy beside many of their compounds, so one that has been made can seem unstable, most of all where that element is among its competing phases. r²SCAN puts grey tin, the reference for Sn, about 0.1 eV per atom too far below white tin, the metal (against the real difference in Mehl et al., arXiv:2010.07168). So a metal's formation energy can be about 0.1 eV too high for each Sn atom, as our fit to measured intermetallics also finds, with a wide scatter. That changes its energy above the hull only where elemental Sn is a competing phase.", "r²SCAN can give a metal moments that are too large, or that the real one lacks, and can choose the wrong order."], "values": {"filled_shells": {"Y 4d": {"electrons_per_atom": 2.5, "centre_eV": -3.18, "lower_mark_eV": -8.0, "upper_mark_eV": -0.6}, "Co 3d": {"electrons_per_atom": 7.9, "centre_eV": -2.23, "lower_mark_eV": -3.9, "upper_mark_eV": -0.7}, "Sn 5s": {"electrons_per_atom": 1.4, "centre_eV": -8.1, "lower_mark_eV": -10.8, "upper_mark_eV": -3.7}, "Sn 5p": {"electrons_per_atom": 2.9, "centre_eV": -3.88, "lower_mark_eV": -8.1, "upper_mark_eV": -1.2}}, "states_at_the_fermi_level_per_eV_per_atom": 0.6, "mean_states_per_eV_per_atom_in_ranges_from_the_fermi_level": {"−1.5 to 0 eV": 0.84, "−0.3 to 0 eV": 0.44, "0 to 0.3 eV": 0.65, "0 to 1.5 eV": 0.62}, "shares_at_the_fermi_level_percent": {"Co 3d": 69, "Sn 5p": 14, "Y 4d": 8, "Sn 5s": 4, "the rest": 5}, "states_at_the_fermi_level_per_eV_per_atom_of_its_element": {"Y 4d": 0.63, "Co 3d": 0.91, "Sn 5s": 0.048, "Sn 5p": 0.19}}, "structure": {"cell": {"a": 5.396, "c": 8.644}, "sites": [["Y", "1a", 0, 0, 0], ["Co", "6i", 0.5, 0, 0.2474], ["Sn", "2c", "1/3", "2/3", 0], ["Sn", "2d", "1/3", "2/3", 0.5], ["Sn", "2e", 0, 0, 0.337]], "relaxed_in": "r²SCAN", "starting_structure": "a guess, made by putting other elements into another crystal's structure, and relaxing or resizing it with learned potentials"}, "ground_state": {"method": "r²SCAN", "program": "our DFT code", "energy_above_hull_meV_per_atom": 113, "magnetic_order": "antiferromagnetic"}, "notes_on_the_results": {"notes": ["Within 1.5 eV of the Fermi level the density of states, per eV and atom and averaged over about 0.1 eV, is highest (1.29) at −1.35 eV. Within 1.5 eV of the Fermi level it is lowest (0.29) at +1.30 eV."]}, "run_times": {"this_property": ["Our DFT code, r²SCAN single point with density of states (13 atoms, 256 k-points, 1,568-point k-mesh for the density of states, spin-polarised): 2.0 min on 16 vCPUs (Intel Xeon)."]}}